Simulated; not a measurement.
{"formula": "Rb2PdSnBr6", "space_group": "Fm-3m", "property": "Mössbauer parameters", "of": {"nucleus": "119Sn"}, "method": {"name": "r²SCAN+rVV10", "program": "dft", "known_error": "In our tests its isomer shifts missed 27 measured ones by 0.12 mm/s on average, and its splittings were typically a quarter off, and too large for tin(II)."}, "notes": ["The parameters are for atoms at rest. Velocities are for the γ ray of 23.87 keV. The splitting has the sign of eQVzz, for the excited level's tabulated quadrupole moment Q of −132 mb (Stone, IAEA, INDC(NDS)-0833, 2021).", "The hyperfine field rests on the calculated magnetic order, leaves out its orbital and dipolar parts, and isn't given as a value. At Sb in Pd₂MnSb it was 15% too large (Phys. Rev. C 13, OSTI 7362589).", "The isomer shift is against CaSnO₃ or SnO₂, from the density at the nucleus by a straight line that is fitted to the measured shifts of 27 sites. How well it ranks similar crystals hasn't been tested.", "Spin–orbit coupling is left out, which can move the gradients at and beside Sn. In our tests it moved some heavy elements' by next to nothing, and Bi's in Bi₂Se₃ by over half.", "The gradients are those of the magnetic state, whose order, uneven filling of the orbitals or slight distortion can give a site a gradient or an asymmetry that the structure's symmetry forbids.", "The remaining notes are on the crystal's structure and ground state.", "Without a U, r²SCAN+rVV10 can turn an insulating oxide or halide with moments into a metal.", "r²SCAN+rVV10 can give a metal moments that are too large, or that the real one lacks, and can choose the wrong order."], "caution": "The crystal's structure or ground state is in some doubt; see the notes after the results.", "values": {"sites": {"Sn": {"isomer_shift_mm_per_s": 3.19, "quadrupole_splitting_mm_per_s": 0.16, "Vzz_1e21_V_per_m2": -1.92, "asymmetry": 0, "Vzz_axis": "along ⟨111⟩", "contact_hyperfine_field_T": null}}}, "structure": {"cell": {"a": 10.845}, "sites": [["Rb", "8c", 0.25, 0.25, 0.25], ["Pd", "4a", 0, 0, 0], ["Sn", "4b", 0.5, 0.5, 0.5], ["Br", "24e", 0.2428, 0, 0]], "relaxed_in": "r²SCAN+rVV10", "starting_structure": "a calculated one from the Open Quantum Materials Database"}, "ground_state": {"method": "r²SCAN+rVV10", "program": "dft", "energy_above_hull_meV_per_atom": 87, "magnetic_order": "antiferromagnetic"}, "notes_on_the_results": {"notes": ["At Sn, a coarser mesh of k-points changes the quadrupole splitting by 0.03 mm/s.", "At Sn the calculation gives a contact hyperfine field of zero.", "By Löwdin's projections, Sn's valence shell holds 1.69 s and 1.71 p electrons, of which the p orbital along the axis of Vzz holds 0.58 electrons, and the two across it 0.56 each on average. These counts move charge from anions to cations, so they compare only between sites with like neighbours, and to about 0.03 electron. In our tests an imbalance of under 0.2 electron followed the gradient poorly. In a few test crystals an s electron was worth about +3.6 mm/s of shift, and a p electron −0.4.", "The structure's symmetry would allow no gradient at Sn, but the magnetic order, or a distortion too slight to be shown, breaks that symmetry.", "The remaining notes are on the crystal's structure and ground state.", "In its magnetic order, a distortion shifts atoms by up to 0.01 Å, which is averaged out in the structure that is given."]}, "run_times": {"this_property": ["r²SCAN+rVV10 single point with electric field gradients, 2 runs (20 atoms, spin-polarised): 44 s (196 k-points) and 60 s (338 k-points) on 16 vCPUs (Intel Xeon).", "r²SCAN+rVV10 single point (20 atoms, 256 k-points, spin-polarised): 65 s on 16 vCPUs (Intel Xeon).", "Together these used 45 vCPU-minutes."]}}